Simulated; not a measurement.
{"formula": "AmPt6B2", "space_group": "P6/mmm", "property": "Bader charges", "method": {"name": "r²SCAN, with Bader's analysis of the density", "program": "our DFT code", "known_error": "In our tests on over 100 crystals, our DFT code's and VASP's mean charges of an element differed by 0.01 e in the median, and by about 0.3 e at most, in perchlorates, where our DFT code's match a calculation with all the electrons."}, "notes": ["A Bader charge is not an oxidation state: in a salt it's usually smaller, and in an alloy it also counts how the atoms share the space.", "Our own script averages the atoms' charges, and gives any maximum of the density on a bond between two like atoms of a non-metal or metalloid to those atoms.", "Electrons between the atoms, as in an electride, count as an atom's unless the density has a maximum there.", "The values leave out spin–orbit coupling.", "The remaining notes are on the crystal's structure and ground state.", "Nearly all the compounds of Am from which the hull is built are copies of like elements' compounds, so a missing competing phase is likelier than usual.", "A partly filled 5f shell has several states in r²SCAN, and a calculation can end in one that is up to 0.1 eV per atom above the lowest, with another gap and another ranking of the magnetic orders. In our tests, r²SCAN's volumes for metals with moments on americium ran from 4 to 15% too large. In our tests against measurement, r²SCAN bound trivalent americium too weakly, by about 0.8 eV for each Am atom, and tetravalent by 0.4. So it can make americium divalent where it really isn't.", "The ground state's moments on americium are the spins alone, without the orbital moments that spin–orbit coupling brings. In trivalent americium, the usual kind, the orbital moment cancels the spin, so americium may really have no moment.", "DFT can miss strong correlation in the 5f bands of americium, so the real states at the Fermi level may be quite different.", "r²SCAN can give a metal moments that are too large, or that the real one lacks, and can choose the wrong order."], "structure": {"cell": {"a": 5.596, "c": 5.52}, "sites": [["Am", "1a", 0, 0, 0], ["Pt", "6i", 0.5, 0, 0.2464], ["B", "2d", "1/3", "2/3", 0.5]], "relaxed_in": "r²SCAN", "starting_structure": "a guess, made by putting other elements into another crystal's structure, with its cell estimated from like compounds, by learned potentials and a fit to DFT's volumes"}, "values": {"mean_charges_e": {"Am": 1.56, "Pt": -0.43, "B": 0.5}, "mean_basin_volumes_Å3": {"Am": 19.9, "Pt": 19.7, "B": 5.8}}, "ground_state": {"method": "r²SCAN", "program": "our DFT code", "energy_above_hull_meV_per_atom": 0, "magnetic_order": "antiferromagnetic"}, "run_times": {"this_property": ["Our DFT code, r²SCAN single point with Bader charges (18 atoms, 294 k-points, spin-polarised): 89 s on 16 vCPUs (AMD EPYC)."]}}